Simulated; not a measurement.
{"formula": "Cu2InAlS4", "space_group": "I-42m", "property": "point defect", "of": {"defect": "Cu vacancy"}, "method": {"name": "r²SCAN supercell at one k-point, searched from several starting structures in PBEsol, corrected for its size, and set against HSE06's band edges", "program": "VASP 6.6.1, with our DFT code for the band edges and the permittivity, and pydefect 0.10.1 for the correction", "known_error": "This sort of defect wasn't checked systematically, but donors' levels deeper than 0.1 eV were 0.4 eV from measured ones on average, and anion vacancies' 0.6 eV; formation energies were 0.5 eV off for Schottky and Frenkel pairs, nearly all in halides, and a like calculation of neutral oxygen vacancies was 0.8 eV off."}, "notes": ["Charges from +1 to −1 were calculated, in a supercell of 48 atoms whose images lie 10.1 Å apart. There, at one mean-value k-point, away from Γ, VASP relaxed six defect structures with PBEsol, and then, with r²SCAN, the best at each charge that the defect held. A relaxation stops, often at its first step in the second functional, once it is predicted to gain under 4 meV more in the first or 8 meV in the second, and that gain is counted. One that runs out of steps may have up to 50 meV left. The size correction (after Kumagai and Oba) uses a static permittivity of 8.7 to 9.8 by axis.", "The remaining notes are on the crystal's structure and ground state.", "r²SCAN puts Cu's and Ag's filled d levels too high, so such a compound's gap is typically 0.6 to 1.1 eV too narrow, and can close."], "values": {"host_band_gap_eV": 1.76, "stable_charges": [0, -1], "transition_levels": [{"charges": "0/-1", "above_valence_band_eV": 0.14, "below_conduction_band_eV": 1.62, "kind": "shallow acceptor"}], "formation_energy_with_fermi_level_at_valence_band_top_eV": {"0": 0.79, "-1": 0.93}, "formation_energy_with_fermi_level_in_mid_gap_eV": 0.05, "growth_for_these_energies": {"favours_the_defect": "most", "chemical_potentials_from_elements_at_0_K_eV": {"Cu": -0.59}, "in_equilibrium_with": ["solid CuAlS₂ from the Materials Project", "solid Cu₂InS₃ from Alexandria", "solid CuIn₅S₈ from the Materials Project"]}, "opposite_growth": {"chemical_potentials_from_elements_at_0_K_eV": {"Cu": 0.0}, "in_equilibrium_with": ["elemental Cu"], "adds_to_formation_energy_eV": 0.59}}, "structure": {"cell": {"a": 5.416, "c": 10.739}, "sites": [["Cu", "4d", 0, 0.5, 0.25], ["In", "2a", 0, 0, 0], ["Al", "2b", 0, 0, 0.5], ["S", "8i", 0.2325, 0.2325, 0.3689]], "relaxed_in": "r²SCAN", "starting_structure": "a calculated one from the Alexandria database"}, "ground_state": {"method": "r²SCAN", "program": "our DFT code", "energy_above_hull_meV_per_atom": 4, "magnetic_order": "none"}, "notes_on_the_results": {"notes": ["Aligned by the mean electrostatic potential, HSE06's valence-band top lies 0.76 eV below r²SCAN's, and its conduction-band bottom 0.09 eV above r²SCAN's, whose gap is 0.91 eV with the supercell's settings. Unless it is said below, a deep level stays put while those edges move, so its depth changes by that edge's shift.", "The level (0/−1) is shallow: no deeper state of its hole was found by a search that began in PBEsol, and a hydrogen-like model with a calculated band mass of 0.89 free-electron masses binds it by roughly 0.14 eV.", "At a charge of −1, its 4 nearest S (at first 2.31 Å away) move about 0.05 Å inwards.", "These energies put the crystal 4 meV per atom above its competing phases of other formulas, which is within the functional's error, so it is taken as level with them, which narrows the chemical potentials' range or fixes them.", "With the Fermi level less than 0.83 eV below the conduction-band bottom its energy is below zero, so it would form until it had pushed the Fermi level back."]}, "run_times": {"this_property": ["Our DFT code, r²SCAN single point (8 atoms, 75 k-points): 8 s on 4 vCPUs (AMD EPYC).", "Our DFT code, HSE06 single point with band energies (8 atoms, 5×5×5 k-mesh, bands at 1 k-point): 44 s on 16 vCPUs (AMD EPYC).", "Our DFT code, r²SCAN single point with band energies (8 atoms, 147 k-points, bands at 4 k-points): 9 s on 4 vCPUs (AMD EPYC).", "Our DFT code, r²SCAN DFPT Γ-point phonons, permittivity and Born charges with their ground state (8 atoms, 147 k-points, 9×9×9 k-mesh for the density and further k-points of its own for the field's response): 49 s on 16 vCPUs (AMD EPYC).", "pydefect, finite-size charge corrections, 5 runs: 2 to 3 s each on 4 vCPUs (AMD EPYC), summing to 11 s.", "Its runs, timed or not, include those on the perfect crystal, and any on an element, but not those behind its hull of competing phases."]}}